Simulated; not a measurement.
{"formula": "NbCrMn4", "space_group": "F-43m", "property": "relaxed structure and formation energy", "method": {"name": "r²SCAN", "program": "dft", "known_error": "On magnetic metals in our tests, it missed measured formation enthalpies by 0.08 eV per atom and volumes by 2% on average. Its competing phases and elements may have used any of our builds. Put on one zero, their energies agreed within 0.13 meV per atom in nine of ten, but about one magnetic run in fifty ended in another state."}, "notes": ["A learned potential took the relaxation's first steps, and DFT finished it. No distortion of lower symmetry was looked for, except any that an order of spins or orbitals brings, so the crystal may be unstable against one.", "The hull is built from a list of measured and predicted phases of these elements, in the same method. Most of those were relaxed by a learned potential and then loosely by DFT, which in a few left the potential's cell as it was.", "In our tests the cohesive energies of 22 transition metals missed by 0.4 eV per atom on average, and a compound carries its elements' errors in proportion.", "The states at the Fermi level are averaged over about 0.1 eV.", "The formation energy is relative to bcc Nb, antiferromagnetic bcc Cr and antiferromagnetic δ-Mn (lower in r²SCAN than its usual form).", "Our list of phases has no other structure of this formula, so none was compared.", "r²SCAN puts the magnetic metals Cr, Fe and Co too low in energy beside many of their compounds, so one that has been made can seem unstable, most of all where that element is among its competing phases. In our tests, the formation energies of CoSb, Co₂P, Zr₂Co, HfCo₂, FeGe, FeSi and Cr₃Si lay about 0.1 to 0.2 eV per atom above measured ones, but those of Pt's alloys with Cr or Fe (CrPt₃, FePt, FePt₃ and Fe₃Pt) lay about as far below.", "r²SCAN can give a metal moments that are too large, or that the real one lacks, and can choose the wrong order."], "caution": "Some of these results are doubtful; see the notes after them.", "structure": {"cell": {"a": 6.964}, "sites": [["Nb", "4a", 0, 0, 0], ["Cr", "4c", 0.25, 0.25, 0.25], ["Mn", "16e", 0.6241, 0.6241, 0.6241]], "relaxed_in": "r²SCAN", "before_relaxation": {"source": "a calculated one from the Alexandria database", "space_group": "F-43m", "cell": {"a": 6.684}, "sites": [["Nb", "4a", 0, 0, 0], ["Cr", "4c", 0.25, 0.25, 0.25], ["Mn", "16e", 0.6248, 0.6248, 0.6248]]}}, "values": {"formation_energy_eV_per_atom": 0.127, "energy_above_hull_meV_per_atom": 145, "cohesive_energy_eV_per_atom": 3.68, "band_gap_eV": 0.0, "states_at_fermi_level_per_eV_per_atom": 0.59, "unenhanced_sommerfeld_coefficient_mJ_per_K2_per_mol_of_atoms": 1.39, "density_g_per_cm3": 7.17, "volume_Å3_per_atom": 14.07, "magnetic_order": "antiferromagnetic", "kind_of_order_is_decided_in_this_method": true, "net_moment_μB_per_formula_unit": 0.0, "dimensions_of_bonding": 3, "is_polar": false, "nearest_neighbours_Å": {"Mn–Mn": 2.44, "Cr–Mn": 2.89, "Nb–Mn": 2.89}, "neighbours": {"Nb": "12 Mn at 2.89 Å and 4 Cr at 3.02 Å", "Cr": "12 Mn at 2.89 Å and 4 Nb at 3.02 Å", "Mn": "6 Mn (3 at 2.44 and 3 at 2.48 Å), 3 Cr at 2.89 Å and 3 Nb at 2.89 Å [icosahedron]"}, "lowest_mixture_of_other_formulas": [{"formula": "NbMn2", "space_group": "Ama2", "share_of_atoms": 0.5, "formation_energy_eV_per_atom": -0.037}, {"formula": "Mn", "share_of_atoms": 0.333}, {"formula": "Cr", "share_of_atoms": 0.167}], "energy_above_that_mixture_meV_per_atom": 145}, "notes_on_the_results": {"notes": ["In its magnetic order, a distortion shifts atoms by up to 0.05 Å, which is averaged out in the structure that is given."]}, "run_times": {"relaxation_and_ground_state": ["The learned potential PET-OMat, first guess at the structure, which DFT may not use (6 atoms): 9 s on 4 vCPUs (AMD EPYC).", "r²SCAN single point, 27 runs: from 6 s (6 atoms, 432 k-points, light settings) to 33 s (12 atoms, 256 k-points, spin-polarised, light settings) on 4 vCPUs (AMD EPYC), summing to 7.1 min.", "r²SCAN single point, 3 runs (12 atoms, spin-polarised): from 10 s (216 k-points, light settings) to 23 s (490 k-points) on 16 vCPUs (AMD EPYC), summing to 50 s.", "r²SCAN relaxation, 2 runs (6 atoms, spin-polarised): 12 s (432 k-points, 6 steps) and 16 s (8×8×8 k-mesh, 5 steps) on 4 vCPUs (AMD EPYC).", "r²SCAN relaxation, 5 runs (spin-polarised): from 18 s (6 atoms, 8×8×8 k-mesh, 8 steps) to 31 s (12 atoms, 256 k-points, 7 steps) on 16 vCPUs (AMD EPYC), summing to 2.0 min.", "r²SCAN single point, 6 runs (6 atoms, spin-polarised, light settings): from 16 s (432 k-points) to 82 s (8×8×8 k-mesh) on 4 vCPUs (AMD EPYC), summing to 4.3 min.", "r²SCAN single point with band energies (12 atoms, 490 k-points, bands at 144 k-points, spin-polarised): 31 s on 16 vCPUs (AMD EPYC).", "Together these used 1.7 vCPU-hours."]}}